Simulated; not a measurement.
{"compound": "Ga(C6H15N)Br3", "formula": "C6H15Br3GaN", "g_per_mol": 410.6, "ligands_with_charges_guessed_from_their_bond_lengths": {"C6H15N": "CCN(CC)CC, bound by 1 N in the start", "Br": "[Br-], bound by 1 Br in the start"}, "crystal": "This packing is hypothetical. The start is the measured structure of Al(C6H15N)Br3 (at 123 K, Alexey Y. Timoshkin et al., 2012, doi:10.1021/ic301507c; COD 4330867), with its Al replaced by Ga. A real crystal of the compound, if there is one, may pack or join in another way, which would probably make it less volatile. Some of its sites were disordered, and only one of each was kept. As it's used here, it's in Pna2_1 and is made of molecules, with 4 C6H15Br3GaN in a primitive cell.", "method": "Plane-wave PAW DFT in VASP 6.6.1, at 520 eV, without spin–orbit coupling. rev-vdW-DF2 relaxed the crystal, with its cell and in its starting symmetry unless a mode at Γ proved clearly unstable, and the free molecule. r²SCAN-D4, r²SCAN+rVV10 and, in all but the dearest crystals, PBE0-D4 are single points on those structures. The compound is taken to stay this crystal and to evaporate whole: melting, other crystal forms, the loss of a ligand and decomposition weren't calculated, so a value doesn't show that it can be sublimed. Each molecule is in a cube that keeps it over 9 Å from its images, with a dipole correction. The crystal's k-mesh is 2×2×2 for its energies, in a primitive cell of 7.4×12.0×13.3 Å, and repeats over at least 10.5 Å for its relaxation. PBE0's exact exchange is cut off at 7 Å in both phases. No larger or smaller molecule was tried in the vapour. Its vibrations weren't calculated, so it has no vapour pressure, and the crystal's stability is untested.", "known_errors": ["In a check against measurements, rev-vdW-DF2 met our marks for enthalpies and temperatures, but missed our mark for changes between like compounds. They're mostly halides, carbonyls, cyclopentadienyls and β-diketonates, with no amide or alkoxide. Some vibrations, single points and gases' shapes were redone after its first scores.", "On 69 measured crystals the enthalpy's mean error was 13% in rev-vdW-DF2, 13% in r²SCAN-D4, 19% in r²SCAN+rVV10 and 11% in PBE0-D4, with biases of +8%, +3%, +17% and +3%. Part of that is the measurements', as two of one compound differ by 13% on average, in the 39 that have several. In rev-vdW-DF2 the change between 92 like pairs was off by 14 kJ/mol (81% of its mean size), with the right sign in 40 of the 53 changes of 10 kJ/mol or more.", "On 29, the kelvins at which a measured pressure is reached were off by 8%, 12%, 8% and 12%, in that order of methods, and the pressures by a mean 1.0, 1.6, 1.0 and 1.7 powers of ten. For the 16 metal-organics, hypothetical packings included, log10 of the calculated pressure over the measured one averaged +1.2, +1.9, +0.1 and +2.4, and 9 M(acac)3's entropies of sublimation were 12 to 20% too high, which r²SCAN+rVV10's high enthalpies offset.", "Hypothetical packings were off by 24% in 25 enthalpies and 15% in 6 temperatures, in rev-vdW-DF2. The worst temperature, ZrBr4's, was off by -44%.", "A second DFT program, our DFT code, repeated 44 early crystals' static energies on the same structures. It differed by a mean 1.5% in r²SCAN+rVV10, but was always lower in rev-vdW-DF2: by 4 to 7% for compounds with carbon, and by up to 18% for halides.", "In small crystals, 680 eV (six tested) or finer grids (five) moved the static energies by 0.6% at most. Another 3 Å on the least vacuum and the mesh's least repeat (eleven) moved them by up to 0.3%, or 2% in SbI3. A larger cell for the vibrations moved six crystals' entropies by up to 1.6%, and their lowest optical modes by up to 7%, but in 39 whose first cell had forces of over 0.04 eV/Å it moved the entropy by up to 6%, and in 17 of those a low mode by 10 to 58%. ", "For a random 30 early molecules of over 35 atoms, a longer search of the gas's shapes, from another seed, gained at most 0.6 kJ/mol (0.3% of the static energy). "], "spin": {"net_unpaired_electrons": "0", "about": "No other spin of the crystal's own molecule was calculated."}, "sublimation": [{"change": "Ga(C6H15N)Br3, crystal → Ga(C6H15N)Br3, gas", "static_energy_kJ_per_mol": {"rev-vdW-DF2": 117.6, "r²SCAN-D4": 104.8, "r²SCAN+rVV10": 117.4, "PBE0-D4": 110.1, "range": "12.8 kJ/mol, 11% of their mean size"}, "enthalpy_at_298_K_kJ_per_mol_guessed_as_2RT_less": {"rev-vdW-DF2": 112.7, "r²SCAN-D4": 99.8, "r²SCAN+rVV10": 112.4, "PBE0-D4": 105.2, "range": "12.9 kJ/mol, 12% of their mean size"}}], "parts_of_the_first_static_energy_kJ_per_mol": {"parting_the_rigid_molecules_in_rev-vdW-DF2": 121.3, "their_relaxing_in_the_gas_in_rev-vdW-DF2": -3.7, "the_D4_term_of_r²SCAN-D4": 53.5, "the_D4_term_of_PBE0-D4": 95.6}, "in_rev-vdW-DF2": {"mean_bonds_Å": {"relaxed_crystal": {"Ga–Br": 2.347, "Ga–N": 2.07}, "gas": {"Ga–Br": 2.334, "Ga–N": 2.12}}, "crystal": {"density_g_per_cm3": 2.303, "short_contacts_between_molecules_Å": {"Br···H": 2.84, "C···H": 2.88, "C···C": 3.57, "Ga···C": 4.36}, "space_group": "Pna2_1", "hall_symbol": "P 2c -2n", "cell_Å_and_degrees": [13.287, 7.433, 11.993, 90.0, 90.0, 90.0], "fractional_sites": "Br 0.0135 0.7191 0.2887; Br 0.7616 0.5681 0.4115; Br 0.7744 0.0017 0.2348; Ga 0.8599 0.8185 0.3631; N 0.8919 0.9668 0.5048; C 0.9814 0.7081 0.6039; C 0.7084 0.0358 0.5534; C 0.9963 0.2016 0.4010; C 0.8960 0.8438 0.6050; C 0.8121 0.1082 0.5243; C 0.9927 0.0584 0.4914; H 0.9709 0.6161 0.6749; H 0.9814 0.6255 0.5277; H 0.0559 0.7711 0.6129; H 0.7063 0.9665 0.6344; H 0.6786 0.9449 0.4887; H 0.6568 0.1515 0.5597; H 0.9680 0.1509 0.3206; H 0.9534 0.3235 0.4223; H 0.0754 0.2414 0.3884; H 0.8236 0.7727 0.6084; H 0.9007 0.9320 0.6791; H 0.8078 0.1897 0.4481; H 0.8403 0.1957 0.5920; H 0.0116 0.1164 0.5737; H 0.0480 0.9527 0.4729"}, "gas": {"Ga(C6H15N)Br3": {"search": "The learned potential OrbMol-v2 relaxed 24 shaken starts, with any groups turned, and no other isomer tried. DFT relaxed the shape that it has in the crystal's start, and the potential's lowest. They ended within 0.3 kJ/mol.", "ligand_atoms_at_bonding_distance": "Ga has 3 Br and 1 N", "dipole_D": 7.21, "structure_Å": "Br -0.994 1.392 1.690; Br 1.296 1.421 -1.442; Br -1.783 -0.936 -1.313; Ga -0.124 0.157 -0.089; N 1.076 -1.364 0.774; C 2.621 0.272 1.996; C 1.808 -2.341 -1.476; C -0.863 -2.450 2.045; C 1.643 -0.890 2.087; C 2.213 -1.711 -0.152; C 0.248 -2.598 1.016; H 2.189 1.133 1.466; H 2.852 0.598 3.021; H 3.568 0.000 1.512; H 1.084 -1.720 -2.023; H 1.391 -3.350 -1.363; H 2.711 -2.421 -2.100; H -0.487 -2.317 3.068; H -1.536 -1.614 1.806; H -1.463 -3.371 2.028; H 2.126 -1.766 2.559; H 0.790 -0.594 2.711; H 2.884 -2.389 0.410; H 2.756 -0.779 -0.348; H -0.191 -2.878 0.051; H 0.951 -3.398 1.319"}}}, "run_times": ["r²SCAN single point on a molecule, to choose its spin, in VASP (26 atoms): 63 s on 16 vCPUs (AMD EPYC).", "rev-vdW-DF2 relaxation of a crystal and its cell in VASP (104 atoms): 861 s on 16 vCPUs (AMD EPYC).", "single points on a crystal, up to r²SCAN+rVV10, in VASP (104 atoms): 333 s on 16 vCPUs (AMD EPYC).", "single points on a crystal, up to PBE0, in VASP (104 atoms): 2,079 s on 16 vCPUs (AMD EPYC).", "rev-vdW-DF2 single point on a molecule in its crystal's shape, in VASP (26 atoms): 71 s on 16 vCPUs (AMD EPYC).", "a search of a molecule's shapes, with the learned potential OrbMol-v2 (26 atoms): 58 s on 8 vCPUs (AMD EPYC).", "rev-vdW-DF2 relaxation of a molecule in VASP, 2 runs (26 atoms): 174 to 225 s each on 16 vCPUs (AMD EPYC).", "single points on a molecule, up to r²SCAN+rVV10, in VASP (26 atoms): 281 s on 16 vCPUs (AMD EPYC).", "single points on a molecule, up to PBE0, in VASP (26 atoms): 135 s on 16 vCPUs (AMD EPYC)."]}